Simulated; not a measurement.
{"defect": "a vacancy of O", "passivant": "2 H", "place": "6.2 Å into the amorphous SiO₂ from interface 1, monoclinic HfO₂(001) under amorphous SiO₂", "stack": "monoclinic HfO₂(001) on amorphous SiO₂", "series": ["the passivants of one O vacancy (at O257, a vacancy of O) in a stack of monoclinic HfO₂(001) on amorphous SiO₂, by the passivant", "2 H at the O vacancy of amorphous SiO₂ in a stack of monoclinic HfO₂(001) on amorphous SiO₂, by its depth at interface 1, monoclinic HfO₂(001) under amorphous SiO₂"], "model": "The clean cell has 267 atoms and is 11.5 × 11.6 Å in the plane. It repeats 13 Å of monoclinic HfO₂ and 14 Å of amorphous SiO₂, with no vacuum. The periodic stack has 13 Å of monoclinic HfO₂(001), at its own lattice, and 14 Å of amorphous SiO₂, with two abrupt interfaces and no hydrogen. The glass was melted and quenched between the crystal's faces, with springs to keep the crystal whole, on the learned potential NEP89, and then annealed on the learned potential PET-MAD, while a restraint kept the layers from polarising along the normal. This one was chosen from 8 that r²SCAN relaxed, by their energies, gaps, built-in fields and odd coordinations. r²SCAN aged it by keeping whichever of 377 local disturbances lowered it, and relaxed its atoms and its period. It is one model of many possible local structures.", "method": "Plane-wave PAW DFT in our DFT code, with waves that fade out about a cutoff of 510 eV and end at 561, the one k-point (¼, ¼, ¼) and 0.01 eV of Gaussian smearing. The meta-GGA r²SCAN and the screened hybrid HSE06 each relaxed all the atoms, at a fixed lattice. The learned potential PET-MAD, which knows no charge, relaxed 48 starts of the bare defect and 52 with the passivant, and proposed their forms. Rough neutral single points, and then the relaxed states' orbitals, suggested which charges could be stable with the Fermi level between about -0.6 and 6.9 eV on HSE06's scale below. No charge past ±4 was tried, nor past ±2 in a cell that differs from the clean one only by an O atom or an added H. r²SCAN relaxed the likeliest forms, and any that were built by rule, with the charge +2, +1 or 0 when bare and +4, +3, +2, +1 or 0 with the passivant. In each charge that the bare defect or the passivated one held, it also relaxed any new form among the lowest two that another learned potential found from those forms and 32 or more distortions. For the bare and the passivated defect that search had two rounds, whose starts and forms are counted together, repeats included. The second had more and other distortions, and handed up to twice as many forms to r²SCAN. In the end, in the model of the images, one Gaussian and its dipole were replaced, unless that gave a lower energy, by three Gaussian charges of either sign, at the defect's centre and 4 Å above and below it, which add up to its own and are fitted to the far atoms' potential. The forms were then ranked again. HSE06 relaxed the lowest of them, and further starts. Each charge's lowest state was then solved again with a free spin and a search for lower electronic states. A charge counts only if it stays at the defect, and its periodic images are removed by this study's own solution of Komsa and Pasquarello's model for layered dielectrics. The single points are only of the charges that HSE06 holds. So small a cell can't show a shallow level. A layer's band edges are calculated apart, in the same functional on a k-mesh, and lined up by the potential at its inner atoms. They are the bulk material's, and lack a thin layer's confinement, though a monolayer's are those of the lone sheet. A crystal's have r²SCAN's shift from spin–orbit coupling, which nothing else has, and a glass's lie in the tails of its bands. No energy has vibrations or temperature.", "known_errors": "Against 10 measured activation energies of H₂'s reaction with dangling bonds and of the H's loss, with zero-point terms, HSE06 was 0.35 eV off on average (16% of their size). That missed our marks, but beat predicting no change between like cases. The others' mean misses were: HISS 0.36 eV (17%), r²SCAN 0.39 eV (18%). At the Si and Ge of a channel, its barriers counted from H₂ in the gas were on average 0.33 eV too low (21%), and its energies to free an H atom 0.48 eV too high (18%). Some of the measured barriers count from H₂ dissolved in the oxide, which could move that first error by 0.1 eV (6%) either way. Those are all in Si, SiGe, SiC or SiO₂, and no other material's, passivant's or step's energy was checked. r²SCAN's anharmonic X–H stretches were on average 2.6% from 12 measured ones, some of them on free surfaces. That failed our check, as it did no better between like cases than predicting no change. Against 10 measured levels of dangling bonds at Si and SiC under SiO₂, HSE06 was 0.58 eV off on average (28% of the gap). That failed our check, as it did no better between like cases than predicting no change. On Si its +1/0 levels were on average 0.31 eV too low (28%), and its 0/−1 levels 0.13 eV too high (12%). On SiC those of a C adatom over a second-layer C, which may not be the measured centre, were 2.01 eV too high (62%). Against 46 measured levels of main-group defects in bulk crystals, placed in the middle of such stacks' channels, HSE06 gave a value for 43, and was 0.13 eV off on average (7% of the gap). That missed our marks, but beat predicting no change between like cases. Against 24 measured levels of transition metals placed likewise, HSE06 was 0.18 eV off on average (13% of the gap). That passed our check. Against 9 measured levels in insulators, which are less surely assigned, HSE06 gave a value for 7, and was 0.54 eV off on average (8% of the insulator's calculated gap), mostly too low. That missed our marks, but beat predicting no change between like cases. Against 36 measured valence offsets at insulators, HSE06 was 0.73 eV off on average (36% of their size), mostly too low. That missed our marks, but beat predicting no change between like cases. HSE06's isotropic hyperfine couplings were a median of 22% from 9 measured ones. That missed our marks, but beat predicting no change between like cases. This stack's HSE06 barrier for holes from monoclinic HfO₂ into amorphous SiO₂, as a mean over its interfaces, is 0.44 eV (43%) under the median of 2 laboratories' measurements. A 4×4 k-mesh moved r²SCAN's formation energies of seven defects by up to 0.03 eV (about 1%) in a stack on Si that is 12 Å wide, and a Si vacancy's by 0.18 eV (about 5%) in one of 11 Å. The search for forms had one round unless the method says two, and it can miss a lower one, above all in a glass. After one round, a harder search put some charge over 0.1 eV lower in r²SCAN in 18 of 70 random defects, by 0.55 eV on average (19% of those formation energies) and up to 1.3. After two, a third round did so in 8 of 50 others, by 0.47 eV on average (23% of those formation energies) and up to 1.0. A state with fewer than two unpaired electrons had our DFT code's light search for lower electronic states, and its standard one lowered none of 180 such states. In 139 defects, VASP's r²SCAN levels on the same structures differed by 0.02 eV on average (0.8% of the first layer's HSE06 gap). In 73 cases drawn at random, a wider search from another seed found a passivated form over 0.1 eV lower in r²SCAN for 21, by up to 3.44 eV (74% of its binding energy). In 69 cases, VASP's r²SCAN binding energy on the same structures differed by 0.03 eV on average (0.5%).", "notes": ["In HSE06's charge +4 the passivant has left the vacancy's neighbours, and bonds only to O222 and O231. That charge's energies and levels are those of the open vacancy with the passivant beside it.", "The lone interstitial: In HSE06's charge +1 it brings the new bond O207–H268. In HSE06's charge −1 it brings the new bond Si167–H268.", "Bare: In HSE06 these atoms have left their sites in the clean stack, by up to 2.2 Å: in charge +2, O255. The energies and levels of such a charge include that rearrangement.", "Bare: In charge +2 the atoms ended in different forms in HSE06 and r²SCAN, so part of their difference is one of structure.", "Bare: The defect may have further levels in its own layer's wider gap, since a charge whose orbital lies in the bands of monoclinic HfO₂ can't be kept on it here.", "Bare: At a level outside the gap of monoclinic HfO₂, one of the two charges would in time give its carrier to those bands. It stays at the defect here, since this thin cell's gap is wider or its own atoms hold it.", "With the passivant: In HSE06 these atoms have left their sites in the clean stack, by up to 2.3 Å: in charge +4, O255 and O266. The energies and levels of such a charge include that rearrangement.", "With the passivant: In HSE06's charge +4 the stack has rebonded well beyond the defect, and an atom over 5 Å away has moved by over 1 Å. Its energy and levels include that rearrangement.", "With the passivant: The defect may have further levels in its own layer's wider gap, since a charge whose orbital lies in the bands of monoclinic HfO₂ can't be kept on it here.", "With the passivant: In charge +2 it lies 5.0 Å into the amorphous SiO₂ from interface 1, monoclinic HfO₂(001) under amorphous SiO₂.", "With the passivant: In charge +1 it lies 6.3 Å into the amorphous SiO₂ from interface 2, monoclinic HfO₂(001) over amorphous SiO₂.", "The interstitial H that some binding energies count from isn't at the named place in every charge. In HSE06 its charge +1 lies 1.3 Å into the amorphous SiO₂."], "conventions": "Edges, levels and orbitals count from each functional's own valence edge of monoclinic HfO₂, where that layer comes nearest to the bare defect, though a lone interstitial inside that layer counts from the edge at its own place. A built-in field makes that edge vary with depth, which moves any energy that changes the charge. A binding energy is what it takes to remove the passivant, and a reaction energy is negative where passivation gives energy off. An energy at an edge or at mid-gap has the Fermi level there in monoclinic HfO₂, and each defect in its lowest held charge. Atoms keep their numbers in the clean stack, added ones follow those, and z runs across the layers. Each near atom is at its periodic image nearest the defect, so a bond may cross the cell's edge. An IAO charge is an atom's charge in our DFT code's intrinsic atomic orbitals.", "band_edges_eV": {"HSE06": {"monoclinic HfO₂": {"valence": 0.0, "conduction": 5.68}, "amorphous SiO₂": {"valence": -0.55, "conduction": 6.92}}, "HISS": {"monoclinic HfO₂": {"valence": 0.0, "conduction": 6.51}, "amorphous SiO₂": {"valence": -0.62, "conduction": 7.92}}, "TASK": {"monoclinic HfO₂": {"valence": 0.0, "conduction": 5.51}, "amorphous SiO₂": {"valence": -0.49, "conduction": 8.01}}, "r²SCAN": {"monoclinic HfO₂": {"valence": 0.0, "conduction": 4.58}, "amorphous SiO₂": {"valence": -0.45, "conduction": 5.91}}, "G₀W₀ from HSE06, in the bulk crystal, on HSE06's scale, with no like correction to the defect's levels": {"known_error": "G₀W₀'s edges aren't shown to be better than the hybrids'. It has no vertex terms or vibrations, its gap of Si is 1.41 eV, or 26% over the 1.12 measured at room temperature, and a start from r²SCAN made seven crystals' gaps 6 to 15% narrower.", "monoclinic HfO₂": {"valence": -0.84, "conduction": 5.76}}}, "binding_energy_eV": {"against 2 free H atoms": {"with both in charge +2": {"HSE06": 2.02, "HISS": 2.04}, "with both in charge +1": {"HSE06": 4.25, "HISS": 4.31, "r²SCAN": 4.38}, "with both in charge 0": {"HSE06": 4.91, "HISS": 5.04}, "at the valence edge": {"HSE06": 7.88, "HISS": 9.25}, "at mid-gap": {"HSE06": 3.76, "HISS": 3.48}, "at the conduction edge": {"HSE06": 4.91, "HISS": 5.04}}, "against 2 separate atoms of interstitial H, as found at one place 3.2 Å into the amorphous SiO₂": {"at mid-gap, where HSE06 gives that the charge +1": {"HSE06": -2.55}, "at the conduction edge, where HSE06 gives that the charge −1": {"HSE06": 0.46, "r²SCAN": 1.05}}}, "reaction_energy_at_mid-gap_eV": {"exchanging atoms with H₂ molecules": {"HSE06": 0.77, "HISS": 1.04}}, "effect on the gap of monoclinic HfO₂": {"bare, it has a deep level in the gap; with the passivant, it has a deep level in the gap, but in charge +4 the passivant has left the vacancy": ["HSE06", "HISS", "TASK", "r²SCAN"]}, "lowest_held_charges_as_the_Fermi_level_rises_through_that_gap": {"bare": {"HSE06": ["+2", "0"], "HISS": ["+2", "0"], "TASK": ["+2", "0"], "r²SCAN": ["+2", "0"]}, "passivated": {"HSE06": ["+4", "0"], "HISS": ["+4", "0"], "TASK": ["+4", "0"], "r²SCAN": ["+4", "0"]}}, "charge_transition_levels_eV": {"bare": {"+2/+1, which are never the lowest together in HSE06": {"HSE06": 5.72, "HISS": 6.39, "TASK": 5.96}, "+2/0": {"HSE06": 3.42, "HISS": 4.03, "TASK": 3.4}, "+1/0, which are never the lowest together in HSE06": {"HSE06": 1.11, "HISS": 1.68, "TASK": 0.84, "r²SCAN": 0.48}}, "passivated": {"+4/+2, which are never the lowest together in HSE06": {"HSE06": 2.93, "HISS": 3.6, "TASK": 2.17, "r²SCAN": 2.06}, "+4/0": {"HSE06": 2.45, "HISS": 3.07, "TASK": 1.71, "r²SCAN": 1.62}, "+2/+1, which are never the lowest together in HSE06": {"HSE06": 3.49, "HISS": 4.12, "TASK": 2.88, "r²SCAN": 2.66}, "+1/0, which are never the lowest together in HSE06": {"HSE06": 0.45, "HISS": 0.95, "TASK": -0.38, "r²SCAN": -0.3}}}, "agreement_of_the_functionals": {"spread_of_the_binding_energy_at_mid-gap": "1.69 eV, or 45% of HSE06's binding energy", "all_give_the_reaction_with_the_elements_one_sign": false}, "bare_at_mid-gap_in_HSE06": [{"charge": "+2", "net_spin_moment_mu_B": 0, "atoms": [{"atom": "Si176", "bonds_angstrom": {"O201": 1.577, "O222": 1.604, "O210": 1.623, "O150": 1.793}, "bond_angles_degrees": [88.3, 102.7, 111.8, 115.0, 117.0, 118.1], "iao_charge": 1.84, "iao_charge_in_the_clean_stack": 1.84}, {"atom": "Si165", "bonds_angstrom": {"O246": 1.608, "O194": 1.616, "O221": 1.618, "O231": 1.629}, "bond_angles_degrees": [104.2, 105.3, 107.4, 110.0, 113.8, 116.4], "iao_charge": 1.85, "iao_charge_in_the_clean_stack": 1.84}, {"atom": "Hf45", "bonds_angstrom": {"O249": 1.949, "O124": 2.08, "O138": 2.09, "O117": 2.135, "O106": 2.183, "O98": 2.193}, "iao_charge": 1.59, "iao_charge_in_the_clean_stack": 1.57}, {"atom": "O255", "bonds_angstrom": {"Si184": 1.609, "Si157": 1.62}, "bond_angles_degrees": [137.4], "iao_charge": -0.9, "iao_charge_in_the_clean_stack": -0.87}, {"atom": "Hf50", "bonds_angstrom": {"O266": 1.913, "O111": 2.063, "O130": 2.071, "O135": 2.079, "O104": 2.18, "O133": 2.275}, "iao_charge": 1.59, "iao_charge_in_the_clean_stack": 1.61}, {"atom": "Si184", "bonds_angstrom": {"O202": 1.603, "O255": 1.609, "O146": 1.611, "O215": 1.636}, "bond_angles_degrees": [103.0, 104.9, 107.2, 111.3, 112.5, 116.8], "iao_charge": 1.8, "iao_charge_in_the_clean_stack": 1.8}, {"atom": "O194", "bonds_angstrom": {"Si157": 1.599, "Si165": 1.616}, "bond_angles_degrees": [158.5], "iao_charge": -0.91, "iao_charge_in_the_clean_stack": -0.89}], "distances_across_the_defect_angstrom": {"Si176–Si165": 4.1}, "new_bonds_angstrom": {"O150–Si176": 1.79, "Si165–O194": 1.62, "Si184–O255": 1.61}, "broken_bonds_angstrom": {"Hf45–O255": 3.68, "Hf50–O255": 4.03, "Si184–O194": 3.47}, "largest_move_of_a_host_atom_angstrom": {"within 5 Å": 2.02, "beyond": 2.19}, "included_correction_for_periodic_images_eV": 0.66}], "passivated_in_HSE06": [{"charge": "+4", "net_spin_moment_mu_B": 0, "atoms": [{"atom": "H268", "bonds_angstrom": {"O222": 0.968}, "iao_charge": 0.48}, {"atom": "H269", "bonds_angstrom": {"O231": 0.995}, "iao_charge": 0.44}, {"atom": "Si176", "bonds_angstrom": {"O201": 1.574, "O150": 1.613, "O210": 1.65, "O222": 1.733}, "bond_angles_degrees": [92.7, 103.0, 107.8, 112.0, 115.9, 124.3], "iao_charge": 1.84, "iao_charge_in_the_clean_stack": 1.84}, {"atom": "Si165", "bonds_angstrom": {"O246": 1.59, "O194": 1.591, "O221": 1.598, "O231": 1.769}, "bond_angles_degrees": [99.6, 102.6, 107.5, 109.0, 114.7, 121.3], "iao_charge": 1.86, "iao_charge_in_the_clean_stack": 1.84}, {"atom": "Hf4", "bonds_angstrom": {"O203": 1.992, "O126": 2.021, "O137": 2.084, "O120": 2.122, "O209": 2.166, "O101": 2.188}, "iao_charge": 1.62, "iao_charge_in_the_clean_stack": 1.6}, {"atom": "O131", "bonds_angstrom": {"Si182": 1.636, "Hf7": 2.036, "Hf2": 2.672}, "bond_angles_degrees": [95.2, 116.4, 133.1], "iao_charge": -0.86, "iao_charge_in_the_clean_stack": -0.69}, {"atom": "Hf45", "bonds_angstrom": {"O249": 1.954, "O124": 2.105, "O117": 2.13, "O98": 2.181, "O138": 2.185, "O106": 2.284, "O266": 2.519}, "iao_charge": 1.62, "iao_charge_in_the_clean_stack": 1.57}, {"atom": "O255", "bonds_angstrom": {"Si184": 1.606, "Si157": 1.609}, "bond_angles_degrees": [137.5], "iao_charge": -0.9, "iao_charge_in_the_clean_stack": -0.87}], "distances_across_the_defect_angstrom": {"Si176–Si165": 4.18}, "new_bonds_angstrom": {"Hf2–O131": 2.67, "Hf45–O266": 2.52, "O131–Si182": 1.64, "O150–Si176": 1.61, "Si165–O194": 1.59, "Si184–O255": 1.61, "O222–H268": 0.97, "O231–H269": 0.99}, "broken_bonds_angstrom": {"Hf4–O131": 3.78, "Hf45–O255": 3.74, "Hf50–O255": 4.03, "O150–Si182": 3.83, "Si184–O194": 3.51}, "largest_move_of_a_host_atom_angstrom": {"within 5 Å": 2.11, "beyond": 2.25}, "included_correction_for_periodic_images_eV": 3.09}, {"charge": "+2", "net_spin_moment_mu_B": 0, "atoms": [{"atom": "H268", "bonds_angstrom": {"O194": 0.98}, "iao_charge": 0.45}, {"atom": "H269", "bonds_angstrom": {"Si165": 1.591, "Si176": 1.611}, "bond_angles_degrees": [132.1], "iao_charge": -0.23}, {"atom": "Si176", "bonds_angstrom": {"O210": 1.574, "O201": 1.58, "O222": 1.589, "H269": 1.611}, "bond_angles_degrees": [95.2, 101.6, 105.4, 113.6, 116.3, 120.0], "iao_charge": 1.77, "iao_charge_in_the_clean_stack": 1.84}, {"atom": "Si165", "bonds_angstrom": {"O246": 1.573, "O231": 1.586, "H269": 1.591, "O221": 1.593}, "bond_angles_degrees": [95.0, 103.9, 105.2, 113.6, 116.5, 118.7], "iao_charge": 1.76, "iao_charge_in_the_clean_stack": 1.84}, {"atom": "Hf43", "bonds_angstrom": {"O93": 1.992, "O129": 1.994, "O108": 2.139, "O111": 2.171, "O133": 2.202, "O253": 2.225}, "iao_charge": 1.61, "iao_charge_in_the_clean_stack": 1.63}, {"atom": "O141", "bonds_angstrom": {"Si157": 1.579, "Hf49": 2.029}, "bond_angles_degrees": [124.4], "iao_charge": -0.87, "iao_charge_in_the_clean_stack": -0.86}], "distances_across_the_defect_angstrom": {"Si176–Si165": 2.92}, "new_bonds_angstrom": {"Si165–H269": 1.59, "Si176–H269": 1.61, "O194–H268": 0.98}, "broken_bonds_angstrom": {"Hf43–O141": 3.16}, "largest_move_of_a_host_atom_angstrom": {"within 5 Å": 0.66, "beyond": 0.2}, "localised_orbitals": [{"eV": 5.61, "spin": "both", "filling": 0.0, "share_on_the_near_atoms": 0.73, "largest_shares": {"H269": 0.2, "Si165": 0.13, "Si176": 0.13, "O246": 0.06}}], "included_correction_for_periodic_images_eV": 0.58}, {"charge": "+1", "net_spin_moment_mu_B": 1, "atoms": [{"atom": "H268", "bonds_angstrom": {"Si176": 1.458}, "iao_charge": -0.12}, {"atom": "H269", "bonds_angstrom": {"O222": 1.03}, "iao_charge": 0.31}, {"atom": "Si176", "bonds_angstrom": {"H268": 1.458, "O201": 1.572, "O210": 1.591, "O222": 1.773}, "bond_angles_degrees": [99.4, 103.6, 109.7, 109.9, 114.4, 118.3], "iao_charge": 1.56, "iao_charge_in_the_clean_stack": 1.84}, {"atom": "Si165", "bonds_angstrom": {"O246": 1.598, "O231": 1.616, "O221": 1.622}, "bond_angles_degrees": [112.3, 113.6, 113.9], "iao_charge": 1.47, "iao_charge_in_the_clean_stack": 1.84}], "distances_across_the_defect_angstrom": {"Si176–Si165": 3.72}, "new_bonds_angstrom": {"Si176–H268": 1.46, "O222–H269": 1.03}, "largest_move_of_a_host_atom_angstrom": {"within 5 Å": 0.95, "beyond": 0.27}, "hirshfeld_spins": {"Si165": 0.47, "H269": 0.14, "O222": 0.09, "O246": 0.08}, "hyperfine_couplings_MHz": [{"atom": "Si165", "isotope": "Si-29", "isotropic": -632.5, "principal_values": [-720.5, -588.7, -588.1]}, {"atom": "O222", "isotope": "O-17", "isotropic": -104.7, "principal_values": [-131.0, -91.7, -91.5]}, {"atom": "H269", "isotope": "H-1", "isotropic": 29.1, "principal_values": [-0.3, 1.6, 86.1]}, {"atom": "O231", "isotope": "O-17", "isotropic": -60.2, "principal_values": [-78.1, -51.6, -50.9]}], "localised_orbitals": [{"eV": 0.87, "spin": "up", "filling": 1.0, "share_on_the_near_atoms": 0.97, "largest_shares": {"Si165": 0.31, "H269": 0.28, "O246": 0.1, "O221": 0.1}}, {"eV": 3.94, "spin": "down", "filling": 0.0, "share_on_the_near_atoms": 0.96, "largest_shares": {"H269": 0.31, "Si165": 0.3, "O246": 0.08, "O222": 0.07}}], "included_correction_for_periodic_images_eV": 0.21}, {"charge": "0", "net_spin_moment_mu_B": 0, "atoms": [{"atom": "H268", "bonds_angstrom": {"Si176": 1.465}, "iao_charge": -0.16}, {"atom": "H269", "bonds_angstrom": {"Si165": 1.457}, "iao_charge": -0.19}, {"atom": "Si176", "bonds_angstrom": {"H268": 1.465, "O201": 1.596, "O210": 1.621, "O222": 1.645}, "bond_angles_degrees": [104.4, 105.1, 108.0, 108.5, 114.0, 117.1], "iao_charge": 1.56, "iao_charge_in_the_clean_stack": 1.84}, {"atom": "Si165", "bonds_angstrom": {"H269": 1.457, "O246": 1.615, "O221": 1.631, "O231": 1.634}, "bond_angles_degrees": [106.6, 108.0, 108.4, 110.7, 111.2, 111.9], "iao_charge": 1.59, "iao_charge_in_the_clean_stack": 1.84}], "distances_across_the_defect_angstrom": {"Si176–Si165": 3.78}, "new_bonds_angstrom": {"Si165–H269": 1.46, "Si176–H268": 1.47}, "largest_move_of_a_host_atom_angstrom": {"within 5 Å": 1.08, "beyond": 0.12}, "localised_orbitals": [{"eV": -0.36, "spin": "both", "filling": 1.0, "share_on_the_near_atoms": 0.55, "largest_shares": {"H269": 0.16, "O222": 0.09, "O246": 0.06, "O231": 0.05}}], "included_correction_for_periodic_images_eV": 0.0, "near_atoms_angstrom": {"Si176": [1.11, 0.61, 0.56], "O222": [-0.3, 0.35, 1.36], "H269": [-1.2, -0.74, -0.54], "O201": [1.0, 1.06, -0.97], "O210": [1.81, -0.85, 0.51], "Si165": [-1.58, -0.41, -1.91], "Si156": [-0.63, -0.81, 2.44], "H268": [1.87, 1.62], "O221": [-1.16, 1.11, -2.31], "Si167": [0.34, 1.73, -2.28], "O198": [-0.45, -2.32, 1.87], "O231": [-0.82, -1.5, -2.87], "Si154": [2.74, -1.54, 1.64], "O246": [-3.18, -0.54, -2.03], "O150": [2.8, -0.46, 2.87], "Si182": [1.77, 0.0, 4.05], "Si186": [-1.04, -2.98, -3.44], "Si175": [-4.55, -0.2, -1.26], "O148": [1.5, 1.57, 4.29], "O219": [2.76, 4.04, -0.65], "O228": [5.06, 2.77, -0.07]}}], "hydrogen's_vibrations_in_r²SCAN": {"charge": "0", "stretches_with_only_that_bond's_atoms_moving_per_cm": [{"bond": "Si165–H269", "length_angstrom": 1.457, "with_H": {"harmonic": 2377, "anharmonic_fundamental": 2321}, "with_D": {"harmonic": 1710, "anharmonic_fundamental": 1681}}], "harmonic_modes_of_its_H_with_all_other_atoms_held_per_cm": [806, 836, 864, 884, 2275, 2343], "their_zero_point_energy_eV": {"H": 0.496, "D": 0.351}}, "higher_forms_with_the_passivant": {"charge +4": {"r²SCAN": [{"eV_higher": 0.27, "net_spin_moment_mu_B": 0, "new_bonds_angstrom": {"O150–Si176": 1.75, "Si165–O194": 1.58, "Si184–O255": 1.58, "O215–H269": 0.98, "O231–H268": 0.98}, "broken_bonds_angstrom": {"Hf45–O255": 3.82, "Hf50–O255": 4.12, "Si184–O194": 3.58}}, {"eV_higher": 0.49, "net_spin_moment_mu_B": 0, "new_bonds_angstrom": {"Hf2–O131": 2.67, "Hf45–O266": 2.49, "O131–Si182": 1.63, "O150–Si176": 1.61, "Si165–O194": 1.61, "Si184–O255": 1.61, "O210–H269": 1.0, "O222–H268": 0.97}, "broken_bonds_angstrom": {"Hf4–O131": 3.79, "Hf45–O255": 3.7, "Hf50–O255": 4.0, "O150–Si182": 3.83, "Si184–O194": 3.49}}, {"eV_higher": 1.62, "net_spin_moment_mu_B": 0, "new_bonds_angstrom": {"O150–Si176": 1.71, "Si165–O194": 1.58, "Si184–O255": 1.61, "O201–H268": 1.01, "O231–H269": 0.97}, "broken_bonds_angstrom": {"Hf45–O255": 3.82, "Hf50–O255": 4.07, "Si184–O194": 3.53}}]}, "charge +2": {"HSE06": [{"eV_higher": 0.12, "net_spin_moment_mu_B": 0, "new_bonds_angstrom": {"Si165–O194": 1.79, "Si176–H268": 1.46, "O222–H269": 0.97}, "broken_bonds_angstrom": {"Hf50–O255": 3.42}}], "r²SCAN": [{"eV_higher": 0.09, "net_spin_moment_mu_B": 0, "new_bonds_angstrom": {"Si165–H269": 1.57, "Si176–H269": 1.62, "O194–H268": 0.98}, "broken_bonds_angstrom": {"Hf50–O255": 3.47}}, {"eV_higher": 0.27, "net_spin_moment_mu_B": 0, "new_bonds_angstrom": {"Si165–Si176": 2.33, "O210–H268": 0.98, "O221–H269": 1.04}}, {"eV_higher": 1.28, "net_spin_moment_mu_B": 0, "new_bonds_angstrom": {"Si165–Si176": 2.33, "O222–H269": 0.97, "O246–H268": 1.0}}, {"eV_higher": 1.47, "net_spin_moment_mu_B": 0, "new_bonds_angstrom": {"Si165–Si176": 2.34, "O231–H268": 0.98, "O246–H269": 1.0}}, {"eV_higher": 1.59, "net_spin_moment_mu_B": 0, "new_bonds_angstrom": {"Si165–Si176": 2.35, "O210–H269": 0.98, "O222–H268": 0.97}}]}, "charge +1": {"r²SCAN": [{"eV_higher": 0.15, "net_spin_moment_mu_B": 1, "new_bonds_angstrom": {"Si176–H268": 1.46, "O222–H269": 0.97}}]}, "charge 0": {"r²SCAN": [{"eV_higher": 0.29, "net_spin_moment_mu_B": 0, "new_bonds_angstrom": {"Si165–H268": 1.44, "Si176–H269": 1.45}}, {"eV_higher": 2.02, "net_spin_moment_mu_B": 0, "new_bonds_angstrom": {"Si165–O201": 1.77, "Si165–H269": 1.45, "Si176–H268": 1.45, "Si178–O221": 1.86}, "broken_bonds_angstrom": {"Si165–O221": 3.81}}]}}, "charges_tried_and_not_held_with_the_passivant": {"HSE06": {"+3": "an electron lay in the stack's own empty states, wholly or in part"}, "r²SCAN": {"+3": "a hole lay in the stack's own filled states, wholly or in part"}}, "run_times": ["r²SCAN relaxation in our DFT code, 73 runs (266 to 268 atoms): 128 to 2,085 s each on 16 vCPUs (AMD EPYC, AMD EPYC 9755, Intel Xeon, Intel Xeon 6975P-C, Intel Xeon Platinum 8488C).", "search of the defect's forms with the learned potential PET-MAD, 6 runs (266 to 268 atoms): 184 to 589 s each on 16 vCPUs (AMD EPYC, Intel Xeon).", "r²SCAN single point with a search for lower states in our DFT code, 12 runs (266 to 268 atoms): 174 to 974 s each on 32 vCPUs (AMD EPYC, Intel Xeon).", "r²SCAN rough single points on the proposed forms in our DFT code, 9 runs (266 to 268 atoms): 70 to 399 s each on 16 vCPUs (AMD EPYC, AMD EPYC 9R45, Intel Xeon).", "relaxations with a learned potential, and not DFT, 17 runs (266 to 268 atoms): 4 to 27 s each on one shared H100.", "HSE06 relaxation in our DFT code, 9 runs (266 to 268 atoms): 445 to 3,153 s each on 32 vCPUs (AMD EPYC, AMD EPYC 9755, Intel Xeon).", "HSE06 single point with a search for lower states in our DFT code, 2 runs (267 to 268 atoms): 55 to 61 s each on one H200.", "HSE06 single point with a search for lower states in our DFT code, 7 runs (266 to 268 atoms): 1,607 to 3,293 s each on 32 vCPUs (AMD EPYC, AMD EPYC 9755, Intel Xeon).", "HSE06 relaxation in our DFT code, 2 runs (268 atoms): 21 to 23 s each on one H100.", "HSE06 single point with a search for lower states in our DFT code, 3 runs (268 atoms): 63 to 69 s each on one H100.", "r²SCAN single point with a search for lower states in our DFT code (268 atoms): 20 s on one H100.", "HISS single point with a search for lower states in our DFT code, 3 runs (266 to 268 atoms): 80 to 82 s each on one H100.", "HISS single point with a search for lower states in our DFT code (267 atoms): 89 s on one H200.", "HISS single point with a search for lower states in our DFT code, 4 runs (266 to 268 atoms): 1,696 to 5,682 s each on 32 vCPUs (AMD EPYC, Intel Xeon).", "TASK single point with a search for lower states in our DFT code, 6 runs (266 to 268 atoms): 205 to 944 s each on 32 vCPUs (AMD EPYC, AMD EPYC 9755, Intel Xeon).", "TASK single point with a search for lower states in our DFT code (267 atoms): 20 s on one H200.", "TASK single point with a search for lower states in our DFT code (268 atoms): 20 s on one H100.", "r²SCAN displacements of hydrogen in our DFT code (268 atoms): 2,170 s on 16 vCPUs (AMD EPYC 9755).", "HSE06 relaxation in our DFT code, 2 runs (268 atoms): 20 to 45 s each on one H200."]}